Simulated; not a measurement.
{"material": "amorphous SiO₂/largely crystalline HfO₂ with an oxide layer of 50% La and 50% Zr, at 3.6×10¹⁴ cations/cm²", "family": "thinner and thicker dipole layers between amorphous silica and largely crystalline hafnia", "design": {"dopant": "La", "codopant": "Zr", "share": 50, "cations": 4}, "added_cations_1e14_per_cm2": {"La": 1.81, "Zr": 1.81}, "method": "Learned potentials made this structure. NEP89 quenched the two films, and PET-MAD relaxed them, and then, with every mass set to 25 u, melted the middle of the stack at 5000 K, held it at 3200 K for 4.5 ps, cooled it to 1400 K in 9 ps and then to 100 K, and relaxed it. r²SCAN at 500 eV (PAW, Γ point, dipole correction) then relaxed it for up to 12 steps, towards 0.12 eV/Å. Atoms tagged 0 stayed where the potentials put them, and those tagged 2 moved as one body. The undoped stacks' and crystalline oxides' values were calculated beforehand in the DFT code, with the same PAW files. A threshold shift is the vacuum step of a blank, which is the same stack with a layer of HfO₂, less this stack's. The blank's layer has as many cations as this one. What HSE06 adds to the blank is taken from a blank with eight. No cell was tested for whether bonds still join the silica to the hafnia.", "check_against_measurements": "At this dose the method failed its check. With La, Al and Y, mean shifts from the blank were 0.165 V off, where predicting no shift gives 0.166, though the three came out in the measured order. From the stack with no layer, which wasn't the check's zero, they were 0.05 V off. The measured values were interpolated or scaled from other doses, and the other elements and quantities are unchecked at this one. Measured with La alone, in other stacks: −55 mV for each 10¹⁴/cm² (Suarez-Segovia et al., IEEE Electron Device Letters), and −0.35 V from a cap of unknown dose (Sato et al., VLSI Symposium 2008). No measured shift was compared for Zr.", "limits": "There is no silicon channel, gate metal or fixed charge, and the layer was put at the interface by hand. The potentials have no explicit long-range electrostatics. PET-MAD's energies favour large dipoles more than r²SCAN's do, so it probably exaggerates differences between layers. The slab's free faces can set its gap. The melt's height is fixed by an assumed volume for each oxide, which the added thickness mostly repeats.", "note": "This is one small glass. Its step scatters from glass to glass by 0.6 to 1.2 V, depending on the layer, so only the mean of many is a prediction. A state's shares are as the DFT code divides it among the atoms, and another division would give other shares.", "zero_of_the_shifts": "The blank only adds HfO₂ to HfO₂, which should shift nothing, yet its vacuum step lies 0.21 ± 0.05 V from that of the stack with no layer, for an unknown cause. So the zero of these shifts is unsure by about that much, and those from the blank were mostly more negative than the measured ones.", "threshold_shift_of_all_cells_V": {"mean": -0.257, "standard_error": 0.071, "cells": 127, "mean_from_the_stack_with_no_layer": -0.046}, "r2SCAN": {"vacuum_step_hafnia_less_silica_eV": -1.309, "slab_gap_eV": 4.345, "highest_filled_state_shares": {"Si": 0.0, "O": 0.95, "Hf": 0.04, "Zr": 0.0, "La": 0.0}, "lowest_empty_state_shares": {"Si": 0.01, "O": 0.44, "Hf": 0.37, "Zr": 0.05, "La": 0.13}, "threshold_shift_V": -0.511, "largest_force_left_eV_per_angstrom": 0.087, "dopants": {"La": {"effective_coordination_number": 4.88, "oxygen_bond_angstrom": 2.372, "share_of_its_oxygens_on_Si": 0.4, "share_of_its_oxygens_on_Hf": 0.6}, "Zr": {"effective_coordination_number": 4.95, "oxygen_bond_angstrom": 2.049, "share_of_its_oxygens_on_Si": 0.56, "share_of_its_oxygens_on_Hf": 0.33}}, "Si_O_Si_bridges": 43, "oxygens_on_one_Si": 10, "O_O_bonds": 0}, "structure_from_the_learned_potentials": {"cell_angstrom": [10.5, 10.5, 28.0], "elements": "Si Si Si O O O O O Si O O O O O O O O O Si O Si O O O Si O O O O O Si O Si O O Si Si O Si Si Si O O O Si O O O Si O O Si O Si Si O O O O O O O O Si O O O Si Si O Si Si Hf O O Hf Hf O Hf O O O O O O Hf O Hf O Hf Hf O O Hf Hf O O O O Hf O O Hf O O O O Hf Hf Hf O Hf O O O O O Hf O O O O O Hf O Hf Hf O Hf O O O Hf O Hf O O O O O Hf O O O O Zr La O O La O O O O Zr", "tags": "10100011001001011011010010101011010110001111011001101101000110010101100012212221222112122222121212221112112111221111212111212122111122222121112111111111111", "positions_angstrom": [[5.041, 9.504, 10.669], [5.356, 6.507, 6.017], [5.52, 1.592, 9.348], [4.18, 5.397, 5.856], [1.628, 4.806, 5.784], [1.114, 8.47, 7.951], [4.712, 2.374, 10.521], [5.35, 1.565, 13.039], [8.049, 5.33, 6.228], [6.78, 2.412, 8.681], [10.399, 1.22, 13.258], [6.089, 2.103, 6.164], [2.906, 4.525, 8.08], [2.346, 2.014, 15.04], [0.042, 10.028, 6.152], [9.249, 3.382, 12.068], [5.129, 4.14, 12.289], [6.75, 5.894, 5.423], [3.445, 5.497, 9.248], [5.048, 9.316, 12.246], [1.043, 8.726, 6.358], [5.507, 8.141, 9.902], [2.514, 9.02, 5.799], [9.442, 9.755, 8.485], [0.415, 1.749, 9.712], [4.476, 9.098, 7.703], [3.463, 9.682, 10.245], [7.927, 3.803, 6.737], [2.237, 9.799, 12.529], [8.487, 1.21, 6.934], [10.027, 4.293, 10.911], [1.721, 1.065, 10.385], [0.017, 8.71, 9.108], [0.28, 5.457, 11.719], [3.513, 2.834, 6.143], [2.578, 3.303, 14.064], [9.31, 1.703, 12.188], [0.571, 7.324, 5.698], [4.574, 1.642, 6.516], [4.758, 7.742, 8.537], [4.573, 2.604, 12.111], [9.622, 1.252, 10.63], [5.954, 0.203, 10.056], [3.04, 2.682, 12.622], [0.358, 5.767, 6.137], [0.505, 3.338, 10.019], [0.804, 9.156, 10.439], [5.62, 6.753, 7.599], [9.351, 6.058, 8.663], [2.919, 5.226, 10.792], [9.024, 4.955, 9.81], [4.083, 9.208, 6.122], [5.03, 5.384, 9.839], [0.911, 5.794, 13.201], [9.804, 0.37, 7.356], [9.673, 7.401, 9.475], [4.896, 7.964, 5.397], [0.142, 5.61, 7.758], [4.504, 1.344, 8.121], [7.867, 1.22, 12.763], [3.74, 4.133, 14.835], [0.369, 1.413, 8.06], [4.37, 0.25, 5.698], [4.48, 5.349, 11.394], [9.456, 5.36, 5.402], [4.665, 6.502, 12.508], [3.315, 7.041, 8.703], [2.051, 10.075, 10.926], [6.696, 1.248, 13.894], [8.207, 6.273, 7.549], [3.06, 4.377, 6.456], [7.349, 2.369, 7.145], [6.279, 8.874, 15.97], [9.906, 5.249, 22.546], [6.41, 8.056, 22.602], [8.124, 10.123, 18.452], [1.16, 9.207, 22.171], [9.908, 10.498, 22.548], [8.157, 3.956, 22.175], [6.793, 5.297, 14.67], [1.158, 7.737, 20.78], [1.156, 5.212, 20.588], [2.907, 5.249, 22.542], [10.205, 6.298, 14.148], [6.905, 2.431, 14.986], [2.908, 1.373, 21.072], [4.66, 1.56, 16.996], [8.16, 9.206, 22.175], [6.405, 2.806, 22.603], [6.407, 1.37, 21.077], [1.158, 3.957, 22.17], [8.156, 2.485, 20.789], [8.381, 3.534, 16.907], [2.909, 6.623, 21.072], [8.144, 5.075, 18.396], [4.666, 10.462, 20.59], [6.436, 1.165, 18.888], [2.909, 8.059, 22.598], [4.663, 5.213, 20.59], [4.658, 3.956, 22.172], [9.905, 3.908, 18.897], [2.924, 6.429, 18.93], [1.087, 10.17, 18.5], [8.159, 7.736, 20.786], [6.338, 9.253, 18.146], [4.437, 9.329, 16.679], [8.157, 5.209, 20.592], [2.821, 7.887, 16.904], [9.892, 7.603, 17.23], [2.725, 2.359, 17.1], [4.661, 7.737, 20.784], [9.906, 1.37, 21.075], [0.932, 8.976, 16.756], [8.648, 6.061, 16.731], [9.847, 9.035, 18.733], [6.475, 6.317, 18.943], [8.157, 10.46, 20.592], [6.629, 2.279, 17.02], [6.407, 5.247, 22.549], [1.008, 1.061, 16.983], [2.18, 6.767, 13.123], [1.2, 6.476, 16.97], [1.156, 10.462, 20.588], [9.938, 2.418, 17.58], [9.911, 8.058, 22.598], [4.624, 10.435, 18.391], [4.662, 9.207, 22.173], [1.156, 2.486, 20.781], [1.23, 5.083, 18.428], [2.857, 9.133, 18.546], [8.322, 1.048, 17.056], [9.9, 6.405, 18.922], [6.409, 6.62, 21.076], [4.659, 2.487, 20.783], [9.907, 6.621, 21.074], [6.408, 10.497, 22.551], [2.909, 10.499, 22.541], [6.176, 3.992, 17.967], [2.906, 2.809, 22.596], [3.14, 3.98, 18.219], [4.699, 5.387, 18.42], [2.819, 1.175, 18.84], [9.908, 2.808, 22.6], [9.948, 1.059, 19.037], [8.28, 8.771, 16.636], [3.599, 8.264, 13.231], [8.859, 4.599, 14.767], [1.293, 4.275, 13.826], [0.999, 3.606, 16.956], [1.15, 10.451, 14.655], [4.339, 6.338, 16.626], [5.268, 7.776, 14.617], [2.711, 8.644, 14.977], [6.545, 10.394, 14.788], [5.002, 5.721, 14.565]]}, "structure_after_r2SCAN": {"cell_angstrom": [10.5, 10.5, 28.0], "elements": "Si Si Si O O O O O Si O O O O O O O O O Si O Si O O O Si O O O O O Si O Si O O Si Si O Si Si Si O O O Si O O O Si O O Si O Si Si O O O O O O O O Si O O O Si Si O Si Si Hf O O Hf Hf O Hf O O O O O O Hf O Hf O Hf Hf O O Hf Hf O O O O Hf O O Hf O O O O Hf Hf Hf O Hf O O O O O Hf O O O O O Hf O Hf Hf O Hf O O O Hf O Hf O O O O O Hf O O O O Zr La O O La O O O O Zr", "tags": "10100011001001011011010010101011010110001111011001101101000110010101100012212221222112122222121212221112112111221111212111212122111122222121112111111111111", "positions_angstrom": [[5.076, 9.535, 10.614], [5.356, 6.507, 6.017], [5.526, 1.601, 9.331], [4.18, 5.397, 5.856], [1.628, 4.806, 5.784], [1.114, 8.47, 7.951], [4.706, 2.388, 10.476], [5.212, 1.616, 13.02], [8.049, 5.33, 6.228], [6.78, 2.412, 8.681], [10.239, 1.277, 13.233], [6.089, 2.103, 6.164], [2.906, 4.525, 8.08], [2.327, 2.147, 14.844], [0.042, 10.028, 6.152], [9.249, 3.444, 12.003], [5.18, 4.18, 12.227], [6.75, 5.894, 5.423], [3.454, 5.498, 9.232], [5.101, 9.415, 12.191], [1.043, 8.726, 6.358], [5.52, 8.146, 9.89], [2.514, 9.02, 5.799], [9.442, 9.755, 8.485], [0.434, 1.792, 9.681], [4.476, 9.098, 7.703], [3.492, 9.699, 10.186], [7.927, 3.803, 6.737], [2.277, 9.902, 12.45], [8.487, 1.21, 6.934], [10.039, 4.336, 10.849], [1.746, 1.11, 10.335], [0.017, 8.71, 9.108], [0.269, 5.546, 11.6], [3.513, 2.834, 6.143], [2.536, 3.462, 13.919], [9.232, 1.764, 12.096], [0.571, 7.324, 5.698], [4.574, 1.642, 6.516], [4.758, 7.742, 8.537], [4.534, 2.679, 12.044], [9.629, 1.3, 10.569], [5.999, 0.212, 9.996], [2.988, 2.876, 12.465], [0.358, 5.767, 6.137], [0.528, 3.381, 9.98], [0.823, 9.188, 10.416], [5.62, 6.753, 7.599], [9.351, 6.058, 8.663], [2.954, 5.241, 10.778], [8.981, 4.943, 9.775], [4.083, 9.208, 6.122], [5.052, 5.386, 9.777], [0.918, 5.947, 13.059], [9.804, 0.37, 7.356], [9.678, 7.398, 9.48], [4.896, 7.964, 5.397], [0.142, 5.61, 7.758], [4.504, 1.344, 8.121], [7.728, 1.322, 12.511], [3.687, 4.272, 14.729], [0.369, 1.413, 8.06], [4.37, 0.25, 5.698], [4.527, 5.385, 11.336], [9.456, 5.36, 5.402], [4.716, 6.568, 12.407], [3.315, 7.041, 8.703], [2.081, 10.117, 10.85], [6.649, 1.346, 13.733], [8.207, 6.273, 7.549], [3.06, 4.377, 6.456], [7.349, 2.369, 7.145], [6.326, 8.982, 15.81], [9.963, 5.456, 22.307], [6.466, 8.262, 22.363], [8.192, 10.314, 18.222], [1.216, 9.414, 21.932], [9.965, 10.706, 22.308], [8.214, 4.163, 21.936], [6.784, 5.397, 14.635], [1.215, 7.944, 20.541], [1.213, 5.419, 20.349], [2.964, 5.456, 22.303], [10.225, 6.506, 13.987], [6.937, 2.562, 14.76], [2.965, 1.58, 20.833], [4.707, 1.732, 16.748], [8.217, 9.413, 21.936], [6.462, 3.013, 22.364], [6.464, 1.577, 20.838], [1.214, 4.164, 21.931], [8.212, 2.692, 20.55], [8.418, 3.714, 16.678], [2.966, 6.83, 20.833], [8.184, 5.257, 18.159], [4.723, 10.669, 20.35], [6.495, 1.364, 18.644], [2.966, 8.266, 22.358], [4.72, 5.42, 20.351], [4.715, 4.163, 21.934], [9.953, 4.087, 18.658], [2.98, 6.636, 18.689], [1.137, 10.359, 18.292], [8.215, 7.943, 20.547], [6.396, 9.446, 17.955], [4.49, 9.466, 16.498], [8.214, 5.416, 20.353], [2.876, 8.033, 16.775], [9.945, 7.779, 17.024], [2.791, 2.547, 16.878], [4.717, 7.944, 20.545], [9.962, 1.577, 20.836], [0.995, 9.143, 16.574], [8.701, 6.245, 16.515], [9.904, 9.22, 18.526], [6.532, 6.504, 18.702], [8.214, 10.667, 20.354], [6.684, 2.447, 16.788], [6.464, 5.454, 22.31], [1.067, 1.239, 16.783], [2.209, 6.87, 12.943], [1.248, 6.642, 16.757], [1.213, 10.669, 20.349], [9.992, 2.604, 17.344], [9.968, 8.265, 22.359], [4.675, 10.625, 18.163], [4.718, 9.414, 21.934], [1.212, 2.692, 20.542], [1.283, 5.252, 18.195], [2.91, 9.34, 18.366], [8.389, 1.233, 16.82], [9.947, 6.589, 18.697], [6.466, 6.827, 20.837], [4.715, 2.694, 20.544], [9.964, 6.828, 20.835], [6.465, 10.704, 22.312], [2.966, 10.706, 22.302], [6.216, 4.167, 17.732], [2.963, 3.016, 22.357], [3.187, 4.166, 18.009], [4.761, 5.538, 18.216], [2.878, 1.384, 18.616], [9.965, 3.015, 22.361], [9.993, 1.254, 18.803], [8.34, 8.951, 16.448], [3.642, 8.348, 13.117], [8.876, 4.768, 14.54], [1.242, 4.426, 13.712], [1.058, 3.788, 16.733], [1.17, 10.56, 14.512], [4.384, 6.493, 16.443], [5.325, 7.886, 14.462], [2.758, 8.72, 14.833], [6.59, 10.51, 14.649], [5.009, 5.837, 14.463]]}, "run_times": ["melt and quench of 2 cells with the learned potential PET-MAD, 64 runs (155 atoms): 3,767 to 5,596 s each on 4 vCPUs (AMD EPYC, Intel Xeon).", "r²SCAN relaxation, 128 runs (155 atoms): 109 to 782 s each on 16 vCPUs (AMD EPYC, Intel Xeon).", "HSE06 single point, 3 runs (155 atoms): 532 to 714 s each on 16 vCPUs (AMD EPYC, Intel Xeon)."]}